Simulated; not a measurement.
{"formula": "Sr2ZnSnS5", "space_group": "Cmc2_1", "property": "large polarons", "method": {"name": "r²SCAN, by Fröhlich's model and Feynman's solution of it, from the band masses, the Born charges and the vibrations at Γ", "program": "dft", "known_error": "In our tests on six simple semiconductors and halides, the electrons' coupling lay within 20% of the value that follows from measurements in five (listed by Devreese, arXiv:cond-mat/0004497) and was half of it in CuCl (whose measured phonon we took from memory), and holes, edges of d or f bands and compounds of Pb, Bi or Po weren't tested."}, "notes": ["Spin–orbit coupling is left out. Where an edge is made of the levels of Sn, other than s levels, it can change that carrier's mass severalfold, and the other values change with the mass.", "Masses are in electron masses, at the polar phonons' energy from each band edge, and α is the Fröhlich coupling. The model leaves out short-range forces, which can trap a carrier whatever its α."], "caution": "Some of these results are doubtful; see the notes after them.", "structure": {"cell": {"a": 3.918, "b": 17.262, "c": 12.41}, "sites": [["Sr", "4a", 0, 0.1022, 0], ["Sr", "4a", 0, 0.1266, 0.3679], ["Zn", "4a", 0, 0.4403, 0.2404], ["Sn", "4a", 0, 0.215, 0.6543], ["S", "4a", 0, 0.0655, 0.6369], ["S", "4a", 0, 0.278, 0.0125], ["S", "4a", 0, 0.3017, 0.2956], ["S", "4a", 0, 0.3582, 0.6772], ["S", "4a", 0, 0.4983, 0.9002]], "relaxed_in": "r²SCAN", "starting_structure": "a calculated one from the Alexandria database"}, "values": {"electron_frohlich_coupling": 1.42, "electron_polaron_binding_meV": 38, "electron_polaron_mass_m_e": 0.36, "hole_frohlich_coupling": 2.17, "hole_polaron_binding_meV": 62, "hole_polaron_mass_m_e": 1.1, "mean_longitudinal_polar_phonon_meV": 27}, "ground_state": {"method": "r²SCAN", "program": "dft", "energy_above_hull_meV_per_atom": 44, "magnetic_order": "none"}, "notes_on_the_results": {"notes": ["ε∞ is 5.88 and ε₀ is 17.2, and 1/ε∞ − 1/ε₀, as a mean over directions, is 0.112. The longitudinal polar modes that screen most lie between 9 and 42 meV. One mean stands for them only roughly.", "Electrons, at Γ: the conductivity mass is 0.28, and α uses ⟨√m⟩² = 0.28. Summed over the polar modes, α is 1.42, and with a mean phonon of 26 meV the length √(ħ/2mω) is 22.6 Å. The polaron is bound by 38.1 meV, and its mass is 0.36.", "Holes, at Γ: the conductivity mass is 0.58, and α uses ⟨√m⟩² = 0.73. Summed over the polar modes, α is 2.17, and with a mean phonon of 28 meV the length √(ħ/2mω) is 13.8 Å. The polaron is bound by 61.6 meV, and its mass is 1.1. With the band's anisotropy, the coupling is taken to add to the polaron's mass as α = 3.10 would in a round band. By direction and band, the masses run from about 0.23 to 1.6 or more, so one mass stands for them only roughly.", "With so narrow a calculated gap, ε∞ and a light band's mass can be far off, and the polarons' values with them.", "The remaining notes are on the crystal's structure and ground state.", "At its size, the gap in r²SCAN is typically 20 to 40% too narrow, by our tests, and can be under half the real one."]}, "run_times": {"this_property": ["r²SCAN DFPT Γ-point phonons, permittivity and Born charges with their ground state (18 atoms, 81 k-points, further k-points of its own for the field's response): 5.8 min on 16 vCPUs (Intel Xeon).", "r²SCAN single point with band energies (18 atoms, 81 k-points, bands at 56 k-points): 26 s on 16 vCPUs (Intel Xeon).", "Together these used 1.7 vCPU-hours."]}}